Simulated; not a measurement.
{"material": "amorphous Sn₂₈Ga₂₇In₂₇Zn₁₈ oxide", "nominal_atomic_percent": {"Ga": 10.59, "In": 10.59, "O": 60.78, "Sn": 10.98, "Zn": 7.06}, "how_its_cells_were_made": "The learned potential PET-MAD-S 1.6 cooled 6 melts of about 100 atoms (starting temperature 3500 to 4300 K) at 77 to 94 K/ps, with its pressure corrected to DFT's, to 45% of their starting temperature, and then to 300 K in a few ps. VASP, in r²SCAN+rVV10 without spin, then relaxed each glass's atoms and volume at 0 K. Springs kept the hot anions from pairing. So fast a quench leaves more disorder than a real glass has, and the composition may really crystallise or unmix.", "cell": "Number 6 of 6. One cell's values scatter about the glass's.", "atoms_in_the_cell": {"Ga": 11, "In": 11, "O": 62, "Sn": 11, "Zn": 7}, "structure": {"method": "A learned potential's quench, last relaxed in r²SCAN+rVV10 by our DFT code.", "cubic_cell_side_angstrom": 10.755, "positions_angstrom": {"Ga": [[3.24, 4.29, 5.69], [8.37, 1.93, 5.23], [0.82, 8.12, 0.81], [1.0, 2.63, 3.96], [4.94, 9.71, 3.21], [3.76, 0.8, 8.53], [7.34, 1.05, 9.81], [6.97, 0.89, 2.63], [4.48, 7.28, 5.28], [5.74, 3.09, 7.96], [3.82, 8.46, 8.18]], "In": [[10.37, 5.0, 6.01], [5.13, 6.6, 1.88], [1.96, 7.2, 3.5], [0.09, 10.5, 4.5], [7.07, 8.37, 10.35], [0.74, 5.2, 0.93], [9.37, 10.51, 1.33], [9.22, 3.28, 2.15], [9.17, 10.07, 7.52], [7.07, 6.72, 7.42], [7.51, 4.75, 10.41]], "O": [[3.27, 5.96, 4.85], [5.89, 6.27, 5.79], [10.28, 3.54, 8.03], [5.34, 7.38, 8.64], [2.61, 7.3, 7.27], [2.68, 5.93, 1.92], [2.35, 2.1, 8.32], [5.11, 4.97, 0.46], [7.29, 0.43, 0.83], [0.31, 9.78, 0.27], [6.72, 9.94, 3.29], [7.21, 6.43, 1.01], [10.43, 3.06, 5.2], [9.56, 4.51, 0.26], [9.58, 0.93, 6.22], [9.97, 9.03, 5.83], [8.47, 5.8, 6.12], [8.12, 6.89, 9.2], [8.56, 1.63, 3.35], [0.72, 6.77, 10.32], [2.29, 8.64, 1.81], [3.51, 2.86, 1.38], [4.41, 10.72, 1.7], [6.63, 1.41, 8.05], [5.58, 2.01, 3.14], [0.55, 6.59, 4.93], [2.77, 0.44, 10.25], [8.74, 8.52, 0.86], [5.6, 5.01, 3.24], [4.51, 8.93, 6.22], [10.68, 0.94, 8.73], [4.45, 7.93, 3.49], [5.22, 8.29, 0.63], [1.47, 1.02, 5.71], [3.11, 4.88, 9.3], [2.82, 3.15, 4.23], [9.51, 9.64, 3.22], [8.74, 5.1, 3.14], [4.72, 2.31, 9.41], [0.02, 7.01, 2.14], [0.58, 3.9, 2.63], [4.94, 10.03, 8.75], [4.38, 0.88, 6.7], [1.13, 3.42, 10.59], [7.28, 3.42, 5.22], [1.13, 1.01, 3.08], [6.38, 4.71, 8.59], [4.75, 3.52, 6.42], [7.54, 7.32, 3.79], [1.67, 4.17, 6.63], [9.91, 1.71, 0.84], [0.01, 8.87, 8.32], [2.46, 10.1, 7.69], [8.12, 2.69, 9.59], [7.91, 10.1, 9.22], [3.88, 0.15, 4.12], [1.79, 9.02, 4.96], [7.39, 9.0, 6.65], [7.25, 3.3, 1.23], [2.65, 8.57, 9.75], [0.1, 6.31, 7.6], [6.84, 0.78, 5.45]], "Sn": [[8.73, 7.02, 2.23], [0.67, 2.24, 7.09], [3.02, 10.44, 5.78], [3.61, 9.48, 0.45], [5.43, 3.53, 1.86], [2.97, 3.04, 10.06], [10.09, 2.74, 9.88], [7.26, 5.34, 4.55], [6.06, 10.47, 6.99], [1.2, 10.2, 9.3], [0.78, 7.89, 6.48]], "Zn": [[2.72, 4.25, 2.7], [8.04, 9.06, 4.59], [3.05, 1.14, 2.58], [4.78, 5.72, 9.4], [1.84, 5.63, 8.15], [5.52, 2.26, 5.1], [10.0, 7.1, 9.17]]}}, "density": {"method": "The volume that VASP's r²SCAN+rVV10 gave after the learned potential's quench.", "known_error": "It was 4% from the measured density (root mean square) in 45 oxide glasses and dense films.", "g_per_cm3": 6.39}, "thermal_conductivity": {"method": "Calculated by the harmonic theory of Allen and Feldman, in r²SCAN+rVV10 without spin, by our plane-wave PAW DFT code. That relaxed the cell's atoms again at its volume, to 0.003 eV/Å, and found its force constants by perturbation theory, at 500 eV and Γ. They were interpolated to 4×4×4 wavevectors, with the long-ranged forces of the Born charges. A mode's diffusivity sums its couplings to the others by the heat flux, and we gave that sum's delta function a Gaussian's standard deviation of 1 meV, which is four spacings of the lower half of the modes. The modes have Bose–Einstein statistics, and the structure is frozen at every temperature. Anharmonicity, the long free paths of sound waves, any electrons' heat and a film's interfaces are left out.", "known_error": "It usually reads low, and it failed its check on films. For about 55 bulk oxide glasses at room temperature, it gave a median 0.8 of the measured value, and 0.65 to 1.1 for eight in ten. About a quarter of those were measured as diffusivities, which we multiplied by our own heat capacities. For 19 oxide and nitride films the median was 0.8 too, but that range was 0.5 to 1.6, and it predicted the changes between one laboratory's films no better than assuming none. In–Zn and In–Ga–Zn oxides read 0.45 to 0.75, and no oxide of Hf or Zr could be checked. Other temperatures are nearly unchecked, and the cold values can be much lower still, as Si₃N₄'s was at 100 K.", "at_300_k_w_per_m_k": 0.806, "along_x_y_and_z_at_300_k_w_per_m_k": [0.77, 0.796, 0.853], "by_temperature_w_per_m_k": {"100 K": 0.448, "150 K": 0.591, "200 K": 0.689, "250 K": 0.758, "300 K": 0.806, "400 K": 0.865, "500 K": 0.898, "600 K": 0.917}}, "dielectric_response": {"method": "Perturbation theory in r²SCAN+rVV10 by our DFT code, on a shifted 2×2×2 mesh, with the ions' part from the harmonic modes at Γ. One soft mode can dominate that part in a cell.", "known_error": "These weren't themselves checked against measurements. In 356 oxide cells both constants were a median 2% above those of a method in VASP, whose static constant erred by about 25% against measured oxides. That one was 1.6 to 1.8 times too high for five of nine films with much La or Zr, and only 0.4 to 0.6 of the four highest measured constants, those of Nb₂O₅, SrTa₂O₆, LaLuO₃ and a bismuth borate.", "electronic_dielectric_constant": 4.25, "static_dielectric_constant": 17.2, "mean_born_charges_e": {"Ga": 2.99, "In": 3.36, "O": -2.09, "Sn": 3.99, "Zn": 2.21}}, "run_times": ["r²SCAN+rVV10 relaxation, perturbation theory with a field and Allen–Feldman sums in our DFT code (102 atoms): 789 s on 16 vCPUs (AMD EPYC)."]}